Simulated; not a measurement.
{"formula": "Pt6InBi", "space_group": "P4/mmm", "property": "orbital make-up of the electronic states", "method": {"name": "r²SCAN, with Löwdin's projections of the states", "program": "our DFT code", "known_error": "In our tests on 61 crystals, our DFT code and VASP agreed within 0.05 eV on a centre and 1 point on a share nine times in ten, but another choice of orbitals often changes a share by 10 to 60% of itself, and typically moves a centre by 0.1 eV, or by 0.3 for an early metal's d and 0.7 for a metal's p."}, "notes": ["Our DFT code projects the states on free atoms' orbitals, made orthogonal by Löwdin's method, and our own script averages over energy, so counts and shares are approximate.", "A shell's centre is the mean energy of the middle 80% of its filled states, over all its element's atoms, and its marks are the means around their 10% and 90% points. Its count includes its share of the bonds, so a formally empty shell has one too.", "Energies are from the Fermi level, and states are counted down to −12 eV, or −17 for In 5s, In 5p, Bi 6s and Bi 6p. A shell may have gaps between its marks, so its centre is a mean and needn't be a level. Weight in a distant band can pull a mark far out, and the centre too.", "Densities of states are of both spins, and are converged to about 5%, except beside narrow peaks and in dips. Those at the Fermi level are averaged over about 0.1 eV, so beside a steep edge they take in its tail.", "The rest of the states lies in shells that aren't named, such as most elements' outer s, or in no orbital, as between the atoms. Most metals' empty p shells aren't projected on, so their neighbours' counts and shares take in part of that weight.", "These states are calculated without spin–orbit coupling, which would split Bi 6p, In 5p and Pt 5d."], "values": {"filled_shells": {"Pt 5d": {"electrons_per_atom": 9.0, "centre_eV": -3.3, "lower_mark_eV": -5.6, "upper_mark_eV": -1.2}, "In 5s": {"electrons_per_atom": 1.2, "centre_eV": -6.75, "lower_mark_eV": -9.3, "upper_mark_eV": -1.0}, "In 5p": {"electrons_per_atom": 2.0, "centre_eV": -5.09, "lower_mark_eV": -7.8, "upper_mark_eV": -2.4}, "Bi 6s": {"electrons_per_atom": 1.8, "centre_eV": -11.61, "lower_mark_eV": -13.4, "upper_mark_eV": -2.4}, "Bi 6p": {"electrons_per_atom": 2.8, "centre_eV": -5.7, "lower_mark_eV": -7.7, "upper_mark_eV": -2.5}}, "states_at_the_fermi_level_per_eV_per_atom": 0.37, "mean_states_per_eV_per_atom_in_ranges_from_the_fermi_level": {"−1.5 to 0 eV": 0.65, "−0.3 to 0 eV": 0.43, "0 to 0.3 eV": 0.3, "0 to 1.5 eV": 0.47}, "shares_at_the_fermi_level_percent": {"Pt 5d": 91, "Bi 6p": 5, "In 5p": 1, "the rest": 2}, "states_at_the_fermi_level_per_eV_per_atom_of_its_element": {"Pt 5d": 0.45, "In 5s": 0.003, "In 5p": 0.044, "Bi 6s": 0.013, "Bi 6p": 0.15}}, "structure": {"cell": {"a": 4.065, "c": 8.162}, "sites": [["Pt", "1a", 0, 0, 0], ["Pt", "1b", 0, 0, 0.5], ["Pt", "4i", 0, 0.5, 0.2415], ["In", "1c", 0.5, 0.5, 0], ["Bi", "1d", 0.5, 0.5, 0.5]], "relaxed_in": "r²SCAN", "starting_structure": "a calculated one from the Alexandria database"}, "ground_state": {"method": "r²SCAN", "program": "our DFT code", "energy_above_hull_meV_per_atom": 44, "magnetic_order": "none"}, "notes_on_the_results": {"notes": ["Within 1.5 eV of the Fermi level the density of states, per eV and atom and averaged over about 0.1 eV, is highest (1.26) at the lower end of that range. Within 1.5 eV of the Fermi level it is lowest (0.28) at +0.20 eV."]}, "run_times": {"this_property": ["Our DFT code, r²SCAN single point with density of states (8 atoms, 405 k-points, 2,048-point k-mesh for the density of states): 13 s on 16 vCPUs (AMD EPYC)."]}}